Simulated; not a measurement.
{"formula": "HfTiCo2Ir2Ga2", "space_group": "P-4m2", "property": "orbital make-up of the electronic states", "method": {"name": "r²SCAN, with Löwdin's projections of the states", "program": "our DFT code", "known_error": "In our tests on 61 crystals, our DFT code and VASP agreed within 0.05 eV on a centre and 1 point on a share nine times in ten, but another choice of orbitals often changes a share by 10 to 60% of itself, and typically moves a centre by 0.1 eV, or by 0.3 for an early metal's d and 0.7 for a metal's p."}, "notes": ["Our DFT code projects the states on free atoms' orbitals, made orthogonal by Löwdin's method, and our own script averages over energy, so counts and shares are approximate.", "A shell's centre is the mean energy of the middle 80% of its filled states, over all its element's atoms, and its marks are the means around their 10% and 90% points. Its count includes its share of the bonds, so a formally empty shell has one too.", "Energies are from the Fermi level, and states are counted down to −12 eV, or −17 for Hf 5d, Ti 3d, Ga 4s and Ga 4p. A shell may have gaps between its marks, so its centre is a mean and needn't be a level. Weight in a distant band can pull a mark far out, and the centre too.", "Densities of states are of both spins, and are converged to about 5%, except beside narrow peaks and in dips. Those at the Fermi level are averaged over about 0.1 eV, so beside a steep edge they take in its tail.", "The rest of the states lies in shells that aren't named, such as most elements' outer s, or in no orbital, as between the atoms. Most metals' empty p shells aren't projected on, so their neighbours' counts and shares take in part of that weight.", "These states are calculated without spin–orbit coupling, which would split Hf 5d and Ir 5d.", "The remaining notes are on the crystal's structure and ground state.", "r²SCAN can give a metal moments that are too large, or that the real one lacks, and can choose the wrong order."], "structure": {"cell": {"a": 4.302, "c": 6.135}, "sites": [["Hf", "1a", 0, 0, 0], ["Ti", "1c", 0.5, 0.5, 0.5], ["Co", "2g", 0, 0.5, 0.2608], ["Ir", "2g", 0, 0.5, 0.7399], ["Ga", "1b", 0.5, 0.5, 0], ["Ga", "1d", 0, 0, 0.5]], "relaxed_in": "r²SCAN", "starting_structure": "a calculated one from the Open Quantum Materials Database"}, "values": {"filled_shells": {"Hf 5d": {"electrons_per_atom": 3.1, "centre_eV": -3.36, "lower_mark_eV": -6.7, "upper_mark_eV": -1.0}, "Ti 3d": {"electrons_per_atom": 2.9, "centre_eV": -2.63, "lower_mark_eV": -5.4, "upper_mark_eV": -0.7}, "Co 3d": {"electrons_per_atom": 7.8, "centre_eV": -2.24, "lower_mark_eV": -4.1, "upper_mark_eV": -1.1}, "Ir 5d": {"electrons_per_atom": 8.0, "centre_eV": -3.41, "lower_mark_eV": -5.3, "upper_mark_eV": -1.6}, "Ga 4s": {"electrons_per_atom": 1.1, "centre_eV": -7.83, "lower_mark_eV": -9.5, "upper_mark_eV": -2.9}, "Ga 4p": {"electrons_per_atom": 2.6, "centre_eV": -3.98, "lower_mark_eV": -6.4, "upper_mark_eV": -1.0}}, "states_at_the_fermi_level_per_eV_per_atom": 0.3, "mean_states_per_eV_per_atom_in_ranges_from_the_fermi_level": {"−1.5 to 0 eV": 0.69, "−0.3 to 0 eV": 0.26, "0 to 0.3 eV": 0.32, "0 to 1.5 eV": 0.45}, "shares_at_the_fermi_level_percent": {"Co 3d": 23, "Ir 5d": 20, "Ti 3d": 19, "Ga 4p": 16, "Hf 5d": 11, "Ga 4s": 2, "the rest": 9}, "states_at_the_fermi_level_per_eV_per_atom_of_its_element": {"Hf 5d": 0.27, "Ti 3d": 0.45, "Co 3d": 0.27, "Ir 5d": 0.23, "Ga 4s": 0.02, "Ga 4p": 0.2}}, "ground_state": {"method": "r²SCAN", "program": "our DFT code", "energy_above_hull_meV_per_atom": 0, "magnetic_order": "antiferromagnetic"}, "notes_on_the_results": {"notes": ["Within 1.5 eV of the Fermi level the density of states, per eV and atom and averaged over about 0.1 eV, is highest (1.61) at the lower end of that range. Within 1.5 eV of the Fermi level it is lowest (0.039) at +1.00 eV."]}, "run_times": {"this_property": ["Our DFT code, r²SCAN single point with density of states (8 atoms, 384 k-points, 2,475-point k-mesh for the density of states, spin-polarised): 99 s on 16 vCPUs (AMD EPYC)."]}}